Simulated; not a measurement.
{"formula": "C10H9N3O2S2", "space_group": "P-1", "property": "orbital make-up of the electronic states", "method": {"name": "r²SCAN+rVV10, with Löwdin's projections of the states", "program": "our DFT code", "known_error": "In our tests on 61 crystals, our DFT code and VASP agreed within 0.05 eV on a centre and 1 point on a share nine times in ten, but another choice of orbitals often changes a share by 10 to 60% of itself, and typically moves a centre by 0.1 eV, or by 0.3 for an early metal's d and 0.7 for a metal's p."}, "notes": ["Our DFT code projects the states on free atoms' orbitals, made orthogonal by Löwdin's method, and our own script averages over energy, so counts and shares are approximate.", "A shell's centre is the mean energy of the middle 80% of its filled states, over all its element's atoms, and its marks are the means around their 10% and 90% points. Its count includes its share of the bonds, so a formally empty shell has one too.", "Energies are from the valence-band top, and states are counted down to −12 eV. A shell may have gaps between its marks, so its centre is a mean and needn't be a level. Weight in a distant band can pull a mark far out, and the centre too.", "The shares of the highest filled and the lowest empty state are means over any states that are degenerate with them. Those within 0.3 eV can differ, since a flatter band nearby can outweigh that state.", "The rest of the states lies in shells that aren't named, such as most elements' outer s, or in no orbital, as between the atoms."], "caution": "Some of these results are doubtful; see the notes after them.", "structure": {"cell": {"a": 6.07, "b": 7.927, "c": 11.885, "alpha": 82.62, "beta": 76.42, "gamma": 89.75}, "sites": [["C", "2i", 0.0108, 0.3252, 0.1551], ["C", "2i", 0.1458, 0.2608, 0.6827], ["C", "2i", 0.2363, 0.8592, 0.5624], ["C", "2i", 0.24, 0.7036, 0.9779], ["C", "2i", 0.2626, 0.9913, 0.627], ["C", "2i", 0.2842, 0.1791, 0.2321], ["C", "2i", 0.3663, 0.7164, 0.5644], ["C", "2i", 0.4222, 0.9788, 0.6931], ["C", "2i", 0.4432, 0.167, 0.3034], ["C", "2i", 0.4724, 0.2996, 0.3686], ["H", "2i", 0.0239, 0.3546, 0.6639], ["H", "2i", 0.1056, 0.2178, 0.7767], ["H", "2i", 0.1104, 0.871, 0.5107], ["H", "2i", 0.2691, 0.0712, 0.185], ["H", "2i", 0.2499, 0.43, 0.3124], ["H", "2i", 0.3169, 0.3176, 0.6554], ["H", "2i", 0.3436, 0.615, 0.5148], ["H", "2i", 0.3868, 0.4787, 0.9225], ["H", "2i", 0.4486, 0.0783, 0.7435], ["O", "2i", 0.1224, 0.1243, 0.6188], ["O", "2i", 0.3516, 0.4413, 0.3664], ["N", "2i", 0.1327, 0.5517, 0.8431], ["N", "2i", 0.161, 0.3136, 0.2233], ["N", "2i", 0.267, 0.5706, 0.9163], ["S", "2i", 0.0143, 0.8184, 0.9439], ["S", "2i", 0.3931, 0.75, 0.0699]], "relaxed_in": "r²SCAN+rVV10", "starting_structure": "a measured one from the Crystallography Open Database"}, "values": {"filled_shells": {"C 2p": {"electrons_per_atom": 2.6, "centre_eV": -5.72, "lower_mark_eV": -9.9, "upper_mark_eV": -1.8}, "H 1s": {"electrons_per_atom": 0.6, "centre_eV": -6.44, "lower_mark_eV": -10.4, "upper_mark_eV": -3.2}, "O 2p": {"electrons_per_atom": 4.4, "centre_eV": -5.11, "lower_mark_eV": -9.0, "upper_mark_eV": -1.6}, "N 2p": {"electrons_per_atom": 3.3, "centre_eV": -5.74, "lower_mark_eV": -10.8, "upper_mark_eV": -1.7}, "S 3p": {"electrons_per_atom": 4.1, "centre_eV": -3.18, "lower_mark_eV": -7.4, "upper_mark_eV": -0.8}}, "shares_within_0.3_eV_of_the_valence_band_top_percent": {"C 2p": 53, "O 2p": 28, "N 2p": 10, "S 3p": 6, "H 1s": 2, "the rest": 1}, "shares_within_0.3_eV_of_the_conduction_band_bottom_percent": {"C 2p": 66, "N 2p": 18, "S 3p": 10, "O 2p": 4, "the rest": 3}, "shares_of_the_highest_filled_state_percent": {"C 2p": 50, "O 2p": 29, "N 2p": 13, "S 3p": 4, "H 1s": 2, "the rest": 1}, "shares_of_the_lowest_empty_state_percent": {"C 2p": 65, "N 2p": 20, "S 3p": 8, "O 2p": 4, "the rest": 3}}, "ground_state": {"method": "r²SCAN+rVV10", "program": "our DFT code", "energy_above_hull_meV_per_atom": 275, "magnetic_order": "none"}, "notes_on_the_results": {"notes": ["What a shell has below the lowest energy that is counted, as in the 2s bands of N, O and F, is left out, so its count can be short. That limit may run through a band here, so the marks and centres of H 1s and N 2p may depend on it.", "The remaining notes are on the crystal's structure and ground state.", "Its volume ends 6% smaller than in the measured structure from which it began. The calculation leaves out thermal and zero-point expansion.", "In our tests on crystals of molecules, so narrow a gap in r²SCAN+rVV10 was typically 25 to 40% narrower than HSE06's, which may itself be too narrow."]}, "run_times": {"this_property": ["Our DFT code, r²SCAN+rVV10 single point with density of states (52 atoms, 60 k-points, 350-point k-mesh for the density of states): 2.0 min on 16 vCPUs (AMD EPYC)."]}}